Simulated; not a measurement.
{"formula": "ZnF2", "space_group": "Pbcn", "property": "effective masses", "method": {"name": "r²SCAN without spin–orbit coupling or phonons, as the bare bands' conductivity masses, averaged over each edge's carriers at 300 K", "program": "The DFT code and BoltzTraP2 26.3.1", "known_error": "We have no test on bands as narrow as its holes', whose masses depend strongly on the functional, and whose real carriers often hop as small polarons, while in our tests the electrons' masses of 12 semiconductors were 8% off HSE06's."}, "notes": ["A carrier's mass is the harmonic mean over directions.", "The distance to the next band is the least at one k-point, among the states within 0.1 eV of the edge.", "The remaining notes are on the crystal's structure and ground state.", "The gap of a halide in r²SCAN is typically 25 to 35% too narrow, by our tests."], "values": {"electron_mass_mₑ": 0.45, "electron_masses_by_direction_mₑ": {"along c": 0.44, "along b": 0.45, "along a": 0.46}, "electron_density_of_states_mass_mₑ": 0.45, "effective_density_of_conduction_states_at_300_K_per_cm3": 7.5e+18, "conduction_bottom_at": "Γ", "distance_to_the_next_conduction_band_eV": 4.62, "hole_mass_mₑ": 4.7, "hole_masses_by_direction_mₑ": {"along b": 3.0, "along a": 5.0, "along c": 9.0}, "hole_density_of_states_mass_mₑ": 13, "effective_density_of_valence_states_at_300_K_per_cm3": 1.2e+21, "valence_top_at": "Γ", "distance_to_the_next_valence_band_eV": 0.0}, "structure": {"cell": {"a": 4.675, "b": 5.659, "c": 5.138}, "sites": [["Zn", "4c", 0, 0.162, 0.25], ["F", "8d", 0.2315, 0.1121, 0.5804]], "relaxed_in": "r²SCAN", "starting_structure": "a calculated one from the Materials Project"}, "ground_state": {"method": "r²SCAN", "program": "dft", "energy_above_hull_meV_per_atom": 0, "magnetic_order": "none"}, "run_times": {"this_property": ["r²SCAN single point with band energies, 3 runs (12 atoms, 72 k-points): from 4 s (bands at 10 k-points) to 8 s (bands at 84 k-points) on 4 vCPUs (AMD EPYC), summing to 17 s.", "r²SCAN single point with band energies, 4 runs (12 atoms, 72 k-points): from 5 s to 9 s (both of those: bands at 320 k-points) on 16 vCPUs (AMD EPYC), summing to 26 s.", "BoltzTraP2, band interpolation and Boltzmann transport (12 atoms, 6 bands, 599 irreducible k-points): 32 s on 4 vCPUs (AMD EPYC).", "Together these used 10 vCPU-minutes."]}}